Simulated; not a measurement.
{"formula": "Nb12Zn3Sn", "space_group": "Pmmm", "property": "plasma frequency and Fermi velocity", "method": {"name": "r²SCAN", "program": "The DFT code and BoltzTraP2 26.3.1", "known_error": "In our tests on 28 metals, its plasma frequencies missed the measured ones by 13% in the median and were mostly too high, most of all in the magnets Fe and FeSn, at 1.7 and 2.6 times the measured."}, "notes": ["BoltzTraP2 interpolated the bands from 2268 irreducible k-points. The sums over the Fermi surface are at 300 K, without spin–orbit coupling. The plasma frequency is Drude's, unscreened. All electrons are taken to have one mean free path λ, which isn't calculated. Correlations that make electrons heavier are left out."], "values": {"plasma_frequency_eV": 3.09, "rms_fermi_velocity_1e5_m_per_s": 2.5, "resistivity_times_mean_free_path_1e-16_ohm_m2": 14.2, "lowest_plasma_frequency_eV": 2.73, "highest_plasma_frequency_eV": 3.26, "resistivity_times_mean_free_path_along_best_axis_1e-16_ohm_m2": 13.4, "resistivity_times_mean_free_path_along_worst_axis_1e-16_ohm_m2": 15.9}, "structure": {"cell": {"a": 5.189, "b": 5.19, "c": 10.385}, "sites": [["Nb", "2m", 0, 0.2548, 0], ["Nb", "2n", 0, 0.2397, 0.5], ["Nb", "2s", 0.5, 0, 0.1211], ["Nb", "2s", 0.5, 0, 0.3681], ["Nb", "4x", 0.2469, 0.5, 0.2437], ["Zn", "1f", 0.5, 0.5, 0], ["Zn", "2q", 0, 0, 0.2507], ["Sn", "1h", 0.5, 0.5, 0.5]], "relaxed_in": "r²SCAN", "starting_structure": "a calculated one from the Alexandria database"}, "ground_state": {"method": "r²SCAN", "program": "dft", "energy_above_hull_meV_per_atom": 68, "magnetic_order": "none"}, "notes_on_the_results": {"notes": ["The plasma frequency is 3.26 eV along b, 3.25 along a and 2.73 along c, with a root mean square of 3.09. On their own k-mesh, these sums have 1.02 states per eV and atom at the Fermi level.", "The resistivity times λ is 13.4 × 10⁻¹⁶ Ω m² along a, 13.4 along b and 15.9 along c, with a harmonic mean of 14.2."]}, "run_times": {"this_property": ["r²SCAN single point with band energies, 11 runs (16 atoms, 180 k-points): from 17 s (bands at 64 k-points) to 1.9 min (bands at 320 k-points) on 16 vCPUs, summing to 11 min.", "BoltzTraP2, band interpolation and Boltzmann transport, 5 runs (16 atoms): from 4 s (12 bands, 64 irreducible k-points) to 33 s (14 bands, 2,268 irreducible k-points) on 4 vCPUs (AMD EPYC), summing to 54 s.", "Together these used 3.1 vCPU-hours."]}}